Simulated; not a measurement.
{"formula": "CoCuZnGa", "space_group": "P4mm", "property": "magnetic ground state among collinear orders", "method": {"name": "r²SCAN", "program": "dft", "known_error": "On metals of V to Ni other than oxides and halides in our tests, it told rightly whether a magnet has a net moment or is an antiferromagnet in 82 of 96, made strong magnets' net moments 14% too large on average, and gave moments to 13 of 22 that have no magnetic order. Its competing phases and elements may have used any of our builds. Put on one zero, their energies agreed within 0.13 meV per atom in nine of ten, but about one magnetic run in fifty ended in another state."}, "notes": ["The moments are spins alone, and a site's is that within a sphere whose radius is about 0.4 of its atom's shortest bond.", "r²SCAN puts the magnetic metals Cr, Fe and Co too low in energy beside many of their compounds, so one that has been made can seem unstable, most of all where that element is among its competing phases.", "Plain r²SCAN's moments in the antiferromagnetic metals that we tested were about right where the measured ones are large, but 1 to 2 μB too high where those are about 2 μB or less. Plain r²SCAN also gives moments, small or large, to many metals that have no magnetic order."], "caution": "Some of these results are doubtful; see the notes after them.", "values": {"magnetic_order": "antiferromagnetic", "kind_of_order_is_decided_in_this_method": true, "net_moment_μB_per_formula_unit": 0.0, "site_moments_μB": {"Co": [1.14, -1.14]}, "list_of_orders": [{"order": "the ground state's order (spins opposed in half of the Co–Co pairs at 2.94 Å and none at 5.67 Å)", "energy_meV_per_magnetic_atom": -14.2}, {"order": "parallel spins", "energy_meV_per_magnetic_atom": 0}, {"order": "spins opposed in half of the Co–Co pairs at 2.94 Å and all at 5.67 Å", "energy_meV_per_magnetic_atom": 15.9}, {"order": "spins opposed in all of the Co–Co pairs at 2.94 Å and none at 5.67 Å", "energy_meV_per_magnetic_atom": 16.2}]}, "structure": {"cell": {"a": 2.945, "c": 5.673}, "sites": [["Co", "1a", 0, 0, 0], ["Cu", "1a", 0, 0, 0.4939], ["Zn", "1b", 0.5, 0.5, 0.7496], ["Ga", "1b", 0.5, 0.5, 0.2277]], "relaxed_in": "r²SCAN", "starting_structure": "a calculated one from the Alexandria database"}, "ground_state": {"method": "r²SCAN", "program": "dft", "energy_above_hull_meV_per_atom": 73}, "notes_on_the_results": {"notes": ["By their coarse meshes of k-points, the list's energies can be several meV off.", "Spins are opposed in half of the Co–Co pairs at 2.94 Å and in all at 4.16 Å. The spins form alternating (100) layers, 2.9 Å apart.", "This is the lowest state found from 18 collinear starts. The list's distances and energies, per Co, are from rougher runs with fewer k-points, on one structure close to the final one. With the two compared states relaxed and with the full k-points, this state lies 19.9 meV per Co below parallel spins. The list leaves out further states, from +36 up.", "In its magnetic order, a distortion strains the crystal by up to 2.9%, which is averaged out in the structure that is given."]}}